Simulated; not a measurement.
{"formula": "In2Te5", "space_group": "C2/m", "property": "surface energy and band edges", "of": {"face": "(1 0 -1)", "termination": "half a plane of Te, with Te at 0.60 Å and Te at 2.01 Å beneath it as cut"}, "method": {"name": "r²SCAN+rVV10 on a slab, with HSE06 for the band edges that are marked so", "program": "dft", "known_error": "In our tests on ten faces, ionisation energies were on average 0.4 eV off in HSE06 and 0.8 in r²SCAN, and up to 1.1 and 1.7 too low (MgO), and seven faces' affinities 0.3 and 0.4 eV off on average, and up to 0.9 and 1.2; the surface energy is untested."}, "notes": ["Layers, chains or molecules can stay where the learned potential left them, with forces under the limit, so the outer atoms' moves are unsure.", "The cut leaves half of one plane on each side, and a face that ends in a whole plane can have very different values.", "The cut breaks 4.0 Te–Te (3.04 Å) bonds per nm², for the two new faces together.", "The slab is bare and stoichiometric. A learned potential (PET-OMat) chose its cut and starting positions, from which r²SCAN+rVV10 relaxed it, with its middle held. A reconstruction may have been missed.", "The values leave out spin–orbit coupling.", "The remaining notes are on the crystal's structure and ground state.", "Without spin–orbit coupling, a narrow gap in r²SCAN+rVV10 of a compound of Sb, Te, Hg or Tl can be too wide as well as too narrow."], "structure": {"cell": {"a": 13.619, "b": 4.325, "c": 9.984, "beta": 124.38}, "sites": [["In", "4i", 0.3837, 0, 0.6017], ["Te", "2a", 0, 0, 0], ["Te", "4i", 0.1795, 0, 0.6185], ["Te", "4i", 0.3996, 0, 0.1051]], "relaxed_in": "r²SCAN+rVV10", "starting_structure": "a calculated one from the Alexandria database", "slab": {"atoms": 70, "thickness_A": 24.5, "surface_cell": {"a": 8.65, "b": 11.47, "gamma": 90.0}}}, "values": {"surface_energy_J_per_m2": 0.22, "ionisation_energy_eV": 5.06, "electron_affinity_eV": 4.24, "ionisation_energy_hse06_eV": 5.19, "electron_affinity_hse06_eV": 4.08, "gap_at_face_eV": 0.82, "tensile_surface_stress_averaged_over_directions_N_per_m": 0.0, "outer_atoms_move_out_from_slab_middle_A": {"Te": -0.44}}, "ground_state": {"method": "r²SCAN+rVV10", "program": "dft", "energy_above_hull_meV_per_atom": 0, "magnetic_order": "none"}, "run_times": {"this_property": ["The learned potential PET-OMat, first guess at the structure, which DFT may not use (7 atoms): 9 s on 4 vCPUs (AMD EPYC).", "The learned potential PET-OMat, screening and relaxations of candidate slabs, 2 runs (at most 128 atoms): 82 s (1 face) and 3.9 min (14 faces) on 16 vCPUs (AMD EPYC).", "r²SCAN+rVV10 relaxation in a fixed cell, 4 runs (cell with vacuum): from 14 s (21 atoms, 18 k-points, 2 steps) to 71 s (70 atoms, 6 k-points, 4 steps) on 16 vCPUs (AMD EPYC), summing to 2.7 min.", "r²SCAN+rVV10 single point, 6 runs: from 12 s (14 atoms, 28 k-points, cell with vacuum) to 98 s (70 atoms, 12 k-points, cell with vacuum) on 16 vCPUs (AMD EPYC), summing to 3.5 min.", "r²SCAN+rVV10 single point, 2 runs: 17 s (14 atoms, 8 k-points, cell with vacuum) and 20 s (7 atoms, 140 k-points) on 4 vCPUs (AMD EPYC).", "r²SCAN+rVV10 single point with band energies, 2 runs (cell with vacuum): 43 s (21 atoms, 28 k-points, bands at 32 k-points) and 3.4 min (70 atoms, 12 k-points, bands at 17 k-points) on 16 vCPUs (AMD EPYC).", "r²SCAN+rVV10 single point with band energies (7 atoms, 81 k-points, bands at 1 k-point): 13 s on 4 vCPUs (AMD EPYC).", "HSE06 single point with band energies (7 atoms, 81 k-points, bands at 7 k-points): 28 s on 16 vCPUs (AMD EPYC).", "HSE06 single point, 2 runs (cell with vacuum): 33 s (14 atoms, 8 k-points) and 2.6 min (42 atoms, 4 k-points) on 16 vCPUs (AMD EPYC).", "Together these used 5.2 vCPU-hours.", "These runs were for 2 cuts of its faces together."]}}